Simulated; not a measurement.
{"formula": "C28H29NO5", "space_group": "P1", "property": "band gap", "method": {"name": "HSE06, without phonons or spin–orbit coupling, but for the values that name the coupling", "program": "dft", "known_error": "In our tests on crystals of molecules or rare-gas atoms, HSE06's gap was 2 to 4.6 eV narrower than our G₀W₀'s and 3.8 narrower than one measured band gap, though 0.3 above one edge of absorption."}, "notes": ["Coordinates of k are in the reciprocal axes of the conventional cell."], "values": {"band_gap_eV": 4.28, "gap_type": "indirect", "valence_top_at": "zone-boundary point k = (0, 0.5, 0)", "conduction_bottom_at": "zone-boundary point k = (0.5, 0, 0)", "least_direct_gap_eV": 4.35, "least_direct_gap_at": "zone-boundary point k = (0.5, 0.5, 0)", "band_gap_with_spin_orbit_eV": 4.28}, "structure": {"cell": {"a": 7.778, "b": 7.864, "c": 10.815, "alpha": 74.12, "beta": 74.99, "gamma": 62.08}, "sites": [["C", "1a", 0, 0, 0], ["C", "1a", 0.0009, 0.8338, 0.8576], ["C", "1a", 0.057, 0.4991, 0.0689], ["C", "1a", 0.0635, 0.8202, 0.1119], ["C", "1a", 0.0977, 0.9274, 0.8725], ["C", "1a", 0.1044, 0.8395, 0.4003], ["C", "1a", 0.1357, 0.0027, 0.3258], ["C", "1a", 0.2029, 0.7355, 0.5085], ["C", "1a", 0.2579, 0.0602, 0.3603], ["C", "1a", 0.2791, 0.7274, 0.1171], ["C", "1a", 0.294, 0.3074, 0.8228], ["C", "1a", 0.3249, 0.7947, 0.5413], ["C", "1a", 0.3401, 0.2695, 0.9579], ["C", "1a", 0.353, 0.958, 0.4683], ["C", "1a", 0.5407, 0.4701, 0.2202], ["C", "1a", 0.5653, 0.327, 0.3467], ["C", "1a", 0.6631, 0.7269, 0.7546], ["C", "1a", 0.6611, 0.5481, 0.8175], ["C", "1a", 0.7666, 0.7462, 0.6295], ["C", "1a", 0.7663, 0.387, 0.7554], ["C", "1a", 0.8161, 0.7453, 0.2255], ["C", "1a", 0.8461, 0.5799, 0.3431], ["C", "1a", 0.8462, 0.8468, 0.977], ["C", "1a", 0.8708, 0.5856, 0.5667], ["C", "1a", 0.8721, 0.4052, 0.6315], ["C", "1a", 0.912, 0.8673, 0.2433], ["C", "1a", 0.9553, 0.7037, 0.0952], ["C", "1a", 0.9688, 0.5991, 0.4263], ["H", "1a", 0.004, 0.13, 0.0139], ["H", "1a", 0.0328, 0.7513, 0.7829], ["H", "1a", 0.0653, 0.0857, 0.2406], ["H", "1a", 0.1177, 0.479, 0.4199], ["H", "1a", 0.1367, 0.3579, 0.8237], ["H", "1a", 0.1828, 0.6086, 0.5672], ["H", "1a", 0.228, 0.9384, 0.8128], ["H", "1a", 0.2787, 0.1869, 0.3004], ["H", "1a", 0.2948, 0.161, 0.0248], ["H", "1a", 0.3416, 0.4164, 0.7587], ["H", "1a", 0.3732, 0.1727, 0.7825], ["H", "1a", 0.4004, 0.7117, 0.6248], ["H", "1a", 0.4487, 0.0023, 0.4955], ["H", "1a", 0.4773, 0.4011, 0.4287], ["H", "1a", 0.4955, 0.2242, 0.9574], ["H", "1a", 0.5229, 0.2129, 0.3472], ["H", "1a", 0.5863, 0.5828, 0.2167], ["H", "1a", 0.5824, 0.8518, 0.8036], ["H", "1a", 0.5779, 0.5357, 0.9141], ["H", "1a", 0.6238, 0.399, 0.1361], ["H", "1a", 0.7196, 0.2574, 0.36], ["H", "1a", 0.6615, 0.8276, 0.2131], ["H", "1a", 0.7032, 0.5964, 0.4004], ["H", "1a", 0.7141, 0.8334, 0.9745], ["H", "1a", 0.7664, 0.8864, 0.58], ["H", "1a", 0.7674, 0.2468, 0.8042], ["H", "1a", 0.8216, 0.0246, 0.2333], ["H", "1a", 0.9177, 0.4357, 0.3163], ["H", "1a", 0.9548, 0.2785, 0.5837], ["O", "1a", 0.2415, 0.4515, 0.0085], ["O", "1a", 0.3332, 0.5651, 0.2072], ["O", "1a", 0.3919, 0.7943, 0.0486], ["O", "1a", 0.7997, 0.0319, 0.0063], ["O", "1a", 0.9734, 0.3932, 0.0946], ["N", "1a", 0.98, 0.785, 0.3669]], "relaxed_in": "r²SCAN+rVV10", "starting_structure": "a measured one from the Crystallography Open Database"}, "ground_state": {"method": "r²SCAN+rVV10", "program": "dft", "energy_above_hull_meV_per_atom": 205, "band_gap_eV": 3.44, "magnetic_order": "none"}, "notes_on_the_results": {"notes": ["Spin–orbit coupling doesn't change the gap in r²SCAN on this structure, and so is taken not to change HSE06's.", "The remaining notes are on the crystal's structure and ground state.", "Its volume ends 6% smaller than in the measured structure from which it began. The calculation leaves out thermal and zero-point expansion."]}, "run_times": {"this_property": ["HSE06 single point with band energies (63 atoms, 12 k-points, bands at 6 k-points): 59 s on 16 vCPUs (Intel Xeon).", "r²SCAN single point, 2 runs (63 atoms): 9 s (18 k-points) and 24 s (80 k-points) on 16 vCPUs (AMD EPYC).", "r²SCAN single point with band energies, 2 runs (63 atoms, 18 k-points): 22 s (bands at 59 k-points) and 44 s (bands at 89 k-points) on 16 vCPUs.", "r²SCAN+SOC single point with band energies (63 atoms, 18 k-points, with a search for the band edges over many further k-points): 1.8 min on 16 vCPUs (AMD EPYC).", "Together these used 71 vCPU-minutes.", "Of these, the runs added for a study of the band edges with spin–orbit coupling (methods run: r²SCAN, r²SCAN+SOC) used 55 vCPU-minutes.", "A calculation may also rest on runs that weren't added for it."]}}